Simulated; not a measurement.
{"formula": "Rh2PtZn8", "space_group": "Immm", "property": "Bader charges", "method": {"name": "r²SCAN, with Bader's analysis of the density", "program": "our DFT code", "known_error": "In our tests on over 100 crystals, our DFT code's and VASP's mean charges of an element differed by 0.01 e in the median, and by about 0.3 e at most, in perchlorates, where our DFT code's match a calculation with all the electrons."}, "notes": ["Sites are numbered by element in the order of the structure's list, and are given only where an element's atoms differ by 0.05 e or more.", "A Bader charge is not an oxidation state: in a salt it's usually smaller, and in an alloy it also counts how the atoms share the space.", "Our own script averages the atoms' charges, and gives any maximum of the density on a bond between two like atoms of a non-metal or metalloid to those atoms.", "Electrons between the atoms, as in an electride, count as an atom's unless the density has a maximum there.", "The values leave out spin–orbit coupling."], "structure": {"cell": {"a": 4.108, "b": 6.683, "c": 11.358}, "sites": [["Rh", "4i", 0, 0, 0.2935], ["Pt", "2a", 0, 0, 0], ["Zn", "4h", 0, 0.1879, 0.5], ["Zn", "4j", 0.5, 0, 0.1485], ["Zn", "8l", 0, 0.2957, 0.1473]], "relaxed_in": "r²SCAN", "starting_structure": "a calculated one from the Alexandria database"}, "values": {"mean_charges_e": {"Rh": -0.8, "Pt": -1.12, "Zn": 0.34}, "charges_of_unlike_sites_e": {"Zn1": 0.27, "Zn2": 0.42, "Zn3": 0.33}, "mean_basin_volumes_Å3": {"Rh": 18.0, "Pt": 20.5, "Zn": 12.4}}, "ground_state": {"method": "r²SCAN", "program": "our DFT code", "energy_above_hull_meV_per_atom": 62, "magnetic_order": "none"}, "run_times": {"this_property": ["Our DFT code, r²SCAN single point with Bader charges (11 atoms, 648 k-points): 13 s on 16 vCPUs (AMD EPYC)."]}}